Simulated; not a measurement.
{"formula": "Ta6VPt", "space_group": "Pm-3", "property": "surface energy and work function", "of": {"face": "(1 1 0)", "termination": "half a plane of Ta, with 2 Ta at 0.91 Å and VPt at 1.82 Å beneath it as cut"}, "method": {"name": "r²SCAN on a slab", "program": "dft"}, "notes": ["The cut leaves half of one plane on each side, and a face that ends in a whole plane can have very different values.", "The cut breaks 39.8 Ta–Ta (2.57 to 3.16 Å), 10.6 Ta–Pt (2.89 Å) and 10.6 Ta–V (2.88 Å) bonds per nm², for the two new faces together.", "The slab is bare and stoichiometric. A learned potential (PET-OMat) chose its cut and starting positions, from which r²SCAN relaxed it.", "The values leave out spin–orbit coupling.", "The remaining notes are on the crystal's structure and ground state.", "r²SCAN can give a metal moments that are too large, or that the real one lacks, and can choose the wrong order."], "caution": "Some of these results are doubtful; see the notes after them.", "structure": {"cell": {"a": 5.163}, "sites": [["Ta", "6f", 0.2486, 0, 0.5], ["V", "1a", 0, 0, 0], ["Pt", "1b", 0.5, 0.5, 0.5]], "relaxed_in": "r²SCAN", "starting_structure": "a calculated one from the Alexandria database", "slab": {"atoms": 48, "thickness_A": 11.0, "surface_cell": {"a": 7.3, "b": 10.33, "gamma": 90.0}}}, "values": {"surface_energy_J_per_m2": null, "work_function_eV": null}, "ground_state": {"method": "r²SCAN", "program": "dft", "energy_above_hull_meV_per_atom": 16, "magnetic_order": "antiferromagnetic", "kind_of_order_is_decided_in_this_method": false}, "notes_on_the_results": {"notes": ["Those differ slightly, which adds to the error of any difference between the runs, and can by itself fail a check.", "The slab, or the cell that it's set against, may not have kept the crystal's state of spins and orbitals. So its figures are unreliable, and none is given as a value.", "The remaining notes are on the crystal's structure and ground state.", "The magnetic order is undecided, since the lowest states are too close to rank with confidence."], "on_the_method": {"known_error": "None applies, since it gives no value."}}, "run_times": {"this_property": ["The learned potential PET-OMat, first guess at the structure, which DFT may not use (16 atoms): 12 s on 4 vCPUs (Intel Xeon).", "The learned potential PET-OMat, screening and relaxations of candidate slabs, 3 runs (at most 96 atoms): from 43 s (1 face) to 2.1 min (7 faces) on 16 vCPUs, summing to 3.7 min.", "r²SCAN relaxation in a fixed cell, 6 runs (spin-polarised, cell with vacuum): from 96 s (16 atoms, 49 k-points, 6 steps) to 17 min (48 atoms, 20 k-points, 7 steps) on 16 vCPUs (Intel Xeon), summing to 60 min.", "r²SCAN single point, 10 runs (spin-polarised): from 1.7 min (16 atoms, 847 k-points) to 23 min (64 atoms, 40 k-points, cell with vacuum) on 16 vCPUs (Intel Xeon), summing to 82 min.", "r²SCAN relaxation in a fixed cell, 2 runs (48 atoms, 20 k-points, spin-polarised, cell with vacuum, 5 steps): 2.6 to 3.1 h each on 16 vCPUs (Intel Xeon).", "r²SCAN single point (48 atoms, 48 k-points, spin-polarised, cell with vacuum): 92 min on 16 vCPUs (Intel Xeon).", "Together these used 154 vCPU-hours.", "These runs were for 7 cuts of its faces together."]}}